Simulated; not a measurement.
{"formula": "VP2H8Br6", "space_group": "I4/m", "property": "electric field gradients and quadrupole couplings", "method": {"name": "r²SCAN+rVV10", "program": "dft", "known_error": "In our tests on 74 crystals, none a known magnet or with a U, 83 quadrupole couplings lay typically 10% from the measured ones, but small ones can be far off, and in four salts with nearly degenerate d orbitals Fe's Mössbauer splittings were mostly 1.6 to 3 times too large."}, "notes": ["The gradients are for atoms at rest. Vzz is the tensor's principal value of largest size. A coupling is the size of eQVzz/h, for the isotope's tabulated quadrupole moment Q (Stone, IAEA, INDC(NDS)-0833, 2021). A site's number counts its element's sites in the structure's order.", "The gradients are those of the magnetic state, whose order, uneven filling of the orbitals or slight distortion can give a site a gradient or an asymmetry that the structure's symmetry forbids. Where it makes a site's atoms differ, the largest is given. An NQR line leaves out the hyperfine field of that order, which would split it.", "Our tests had no ²H.", "The remaining notes are on the crystal's structure and ground state.", "Without a U, the gap in r²SCAN+rVV10 of a compound with moments on an open d shell can be several times too narrow.", "r²SCAN+rVV10 can choose the wrong magnetic order, or give one to a crystal that really has none."], "caution": "The crystal's structure or ground state is in some doubt; see the notes after the results.", "values": {"sites": {"V": {"Vzz_1e21_V_per_m2": 5.85, "asymmetry": 0.0, "isotope": "51V", "quadrupole_coupling_size_MHz": 7.36, "highest_NQR_line_MHz": 1.58}, "P": {"Vzz_1e21_V_per_m2": 0.078, "asymmetry": 0.0}, "H": {"Vzz_1e21_V_per_m2": 1.62, "asymmetry": 0.0, "isotope": "2H", "quadrupole_coupling_size_MHz": 0.112, "highest_NQR_line_MHz": 0.084}, "Br1": {"Vzz_1e21_V_per_m2": 18.6, "asymmetry": 0.0, "Vzz_axis": "along c (towards a neighbouring V)", "isotope": "79Br", "quadrupole_coupling_size_MHz": 139, "highest_NQR_line_MHz": 69.3}, "Br2": {"Vzz_1e21_V_per_m2": 23.0, "asymmetry": 0.15, "Vzz_axis": "at right angles to c (towards a neighbouring V)", "isotope": "79Br", "quadrupole_coupling_size_MHz": 172, "highest_NQR_line_MHz": 86.3}}}, "structure": {"cell": {"a": 7.821, "c": 9.716}, "sites": [["V", "2a", 0, 0, 0], ["P", "4d", 0, 0.5, 0.25], ["H", "16i", 0.095, 0.388, 0.3327], ["Br", "4e", 0, 0, 0.2476], ["Br", "8h", 0.1917, 0.2611, 0]], "relaxed_in": "r²SCAN+rVV10", "starting_structure": "a calculated one, made by putting other elements into a structure from the Materials Project or the Crystallography Open Database and relaxing it with the learned potential PET-OMat"}, "ground_state": {"method": "r²SCAN+rVV10", "program": "dft", "energy_above_hull_meV_per_atom": 0, "magnetic_order": "ferromagnetic", "kind_of_order_is_decided_in_this_method": false}, "notes_on_the_results": {"notes": ["By Löwdin's projections, Br1's p orbital along the axis of Vzz holds 1.67 electrons, and the two across it 1.84 each on average; Br2's p orbital along the axis of Vzz holds 1.69 electrons, and the two across it 1.89 each on average. These counts move charge from anions to cations, so they compare only between sites with like neighbours, and to about 0.03 electron. In our tests such counts followed large changes of a gradient, but not always those of about 10%.", "The remaining notes are on the crystal's structure and ground state.", "The magnetic order is undecided, since the lowest states are too close to rank with confidence. The spins lie 7.4 Å or more apart and hardly couple, so they would be paramagnetic at all but the lowest temperatures.", "The gap depends on the order: in r²SCAN+rVV10 and on the same k-points, another state, with opposed spins and no net moment, has a gap that is 0.07 eV wider."]}, "run_times": {"this_property": ["r²SCAN+rVV10 single point with electric field gradients (17 atoms, 128 k-points, spin-polarised): 59 s on 16 vCPUs (Intel Xeon).", "r²SCAN+rVV10 single point (17 atoms, 128 k-points, spin-polarised): 19 s on 16 vCPUs (Intel Xeon).", "Together these used 21 vCPU-minutes."]}}